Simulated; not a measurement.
{"formula": "YSc2Rh3", "space_group": "P4/mmm", "property": "relaxed structure and formation energy", "method": {"name": "r²SCAN", "program": "dft", "known_error": "On alloys and other crystals with few anions or none in our tests, it missed measured formation enthalpies by 0.05 eV per atom and volumes by 1.5% on average. Its competing phases and elements may have used any of our builds. Put on one zero, their energies agreed within 0.13 meV per atom in nine of ten, but about one magnetic run in fifty ended in another state."}, "notes": ["A learned potential took the relaxation's first steps, and DFT finished it. No distortion of lower symmetry was looked for, except any that an order of spins or orbitals brings, so the crystal may be unstable against one.", "The hull is built from a list of measured and predicted phases of these elements, in the same method. Most of those were relaxed by a learned potential and then loosely by DFT, which in a few left the potential's cell as it was.", "In our tests the cohesive energies of 22 transition metals missed by 0.4 eV per atom on average, and a compound carries its elements' errors in proportion.", "The states at the Fermi level are averaged over about 0.1 eV.", "A label such as Rh1 counts that element's sites, in the structure's order.", "The formation energy is relative to hcp Y (ferromagnetic in r²SCAN, unlike the real metal; the moments lower that metal by about 40 meV per Y atom), hcp Sc (ferromagnetic in r²SCAN, unlike the real metal; the moments lower that metal by about 40 meV per Sc atom) and fcc Rh.", "Our list of phases has no other structure of this formula, so none was compared."], "values": {"formation_energy_eV_per_atom": -0.983, "energy_above_hull_meV_per_atom": 25, "cohesive_energy_eV_per_atom": 5.73, "band_gap_eV": 0.0, "states_at_fermi_level_per_eV_per_atom": 0.35, "unenhanced_sommerfeld_coefficient_mJ_per_K2_per_mol_of_atoms": 0.83, "density_g_per_cm3": 7.65, "volume_Å3_per_atom": 17.64, "magnetic_order": "none", "dimensions_of_bonding": 3, "is_polar": false, "nearest_neighbours_Å": {"Sc–Rh": 2.78, "Y–Rh": 2.95}, "neighbours": {"Y": "8 Rh at 2.95 Å, 4 Y at 3.26 Å and 2 Sc at 3.39 Å", "Sc": "8 Rh (4 at 2.78 and 4 at 2.81 Å), 5 Sc (1 at 3.21 and 4 at 3.26 Å) and 1 Y at 3.39 Å", "Rh1": "8 Sc at 2.81 Å and 6 Rh (2 at 3.15 and 4 at 3.26 Å)", "Rh2": "4 Sc at 2.78 Å, 4 Y at 2.95 Å and 5 Rh (1 at 3.15 and 4 at 3.26 Å)"}, "lowest_mixture_of_other_formulas": [{"formula": "ScRh", "space_group": "Pm-3m", "share_of_atoms": 0.667, "formation_energy_eV_per_atom": -1.075, "structure_is_from": "the Materials Project"}, {"formula": "YRh", "space_group": "Pm-3m", "share_of_atoms": 0.333, "formation_energy_eV_per_atom": -0.874, "structure_is_from": "the Materials Project"}], "energy_above_that_mixture_meV_per_atom": 25}, "structure": {"cell": {"a": 3.256, "c": 9.987}, "sites": [["Y", "1a", 0, 0, 0], ["Sc", "2g", 0, 0, 0.3395], ["Rh", "1d", 0.5, 0.5, 0.5], ["Rh", "2h", 0.5, 0.5, 0.1842]], "relaxed_in": "r²SCAN", "before_relaxation": {"source": "a calculated one from the Alexandria database", "space_group": "P4/mmm", "cell": {"a": 3.291, "c": 9.95}, "sites": [["Y", "1a", 0, 0, 0], ["Sc", "2g", 0, 0, 0.3397], ["Rh", "1d", 0.5, 0.5, 0.5], ["Rh", "2h", 0.5, 0.5, 0.1832]]}}, "notes_on_the_results": {"notes": ["No lower state came from starting with parallel spins."]}, "run_times": {"relaxation_and_ground_state": ["The learned potential PET-MAD, first guess at the structure, which DFT may not use (6 atoms): 14 s on 4 vCPUs (AMD EPYC).", "r²SCAN single point, 5 runs (6 atoms): from 7 s (288 k-points, light settings) to 12 s (864 k-points) on 4 vCPUs (AMD EPYC), summing to 50 s.", "r²SCAN relaxation (6 atoms, 384 k-points, 6 steps): 15 s on 4 vCPUs (AMD EPYC).", "r²SCAN single point with band energies (6 atoms, 432 k-points, bands at 205 k-points): 16 s on 4 vCPUs (AMD EPYC).", "Together these used 6.3 vCPU-minutes."]}}